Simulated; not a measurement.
{"formula": "Cs2MnNp2Se6", "space_group": "C2/m", "property": "band gap", "method": {"name": "HSE06, without phonons or spin–orbit coupling", "program": "dft", "known_error": "We have no test on such magnets, and in our tests on four magnetic dioxides of actinides HSE06 missed the measured gap by 0.3 eV on average."}, "notes": ["Whether the gap is direct is judged in the zone of the magnetic cell, which is twice as large as the crystal's primitive cell and folds its bands.", "Spin–orbit coupling, which is left out, splits a partly filled f shell, and may change this gap markedly.", "The remaining notes are on the crystal's structure and ground state.", "A partly filled 5f shell has several states in r²SCAN, and a calculation can end in one that is up to 0.1 eV per atom above the lowest, with another gap and another ranking of the magnetic orders.", "The ground state's moments on neptunium are the spins alone, without the orbital moments that spin–orbit coupling brings. The real moments on neptunium, and their order, may be quite different, or they may vanish.", "r²SCAN puts the filled 5f levels of neptunium too high and the empty ones too low, so the real gap may be much wider than r²SCAN's.", "r²SCAN+rVV10 can choose the wrong magnetic order, or give one to a crystal that really has none."], "structure": {"cell": {"a": 7.095, "b": 12.212, "c": 8.802, "beta": 105.43}, "sites": [["Cs", "4g", 0, 0.1662, 0], ["Mn", "2c", 0, 0, 0.5], ["Np", "4h", 0, 0.333, 0.5], ["Se", "4i", 0.2684, 0, 0.3197], ["Se", "8j", 0.2253, 0.1635, 0.6813]], "relaxed_in": "r²SCAN+rVV10", "starting_structure": "a calculated one from the Alexandria database"}, "values": {"band_gap_eV": 1.85, "gap_type": "indirect, but nearly direct", "least_direct_gap_eV": 1.88, "band_gap_with_spin_orbit_eV": null}, "ground_state": {"method": "r²SCAN+rVV10", "program": "dft", "energy_above_hull_meV_per_atom": 47, "band_gap_eV": 0.87, "band_gap_with_spin_orbit_eV": 0.8, "magnetic_order": "antiferromagnetic"}, "notes_on_the_results": {"notes": ["HSE06 with spin–orbit coupling isn't set up here for magnets. The change that the coupling makes in r²SCAN+rVV10 would leave a gap of 1.78 eV, but what it does to this partly filled shell there needn't hold in HSE06."]}, "run_times": {"this_property": ["HSE06 single point with band energies, with its SCF unconverged (22 atoms, 12 k-points, bands at 9 k-points, spin-polarised): 2.0 min on 32 vCPUs (AMD EPYC).", "HSE06 single point with band energies, 2 runs (22 atoms, 12 k-points, bands at 9 k-points, spin-polarised): 16 to 34 min each on 32 vCPUs (AMD EPYC).", "PBEsol+U single point, 2 runs (22 atoms, 4 k-points, spin-polarised): 13 s to 4.0 min each on 4 vCPUs (AMD EPYC).", "PBEsol+U search for the lowest filling of the orbitals (22 atoms, 4 k-points, spin-polarised, light settings): 2.5 min on 4 vCPUs (AMD EPYC).", "Together these used 28 vCPU-hours."]}}